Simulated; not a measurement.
{"formula": "Li8NpS6", "space_group": "R-3", "property": "band gap", "method": {"name": "HSE06, without phonons or spin–orbit coupling", "program": "dft", "known_error": "We have no test on such magnets, and in our tests on four magnetic dioxides of actinides HSE06 missed the measured gap by 0.3 eV on average."}, "notes": ["The least direct gap is taken within one spin.", "Spin–orbit coupling, which is left out, splits a partly filled f shell, and may change this gap markedly.", "Coordinates of k are in the reciprocal axes of the conventional cell.", "The remaining notes are on the crystal's structure and ground state.", "A partly filled 5f shell has several states in r²SCAN, and a calculation can end in one that is up to 0.1 eV per atom above the lowest, with another gap and another ranking of the magnetic orders.", "The ground state's moments on neptunium are the spins alone, without the orbital moments that spin–orbit coupling brings. The real moments on neptunium, and their order, may be quite different, or they may vanish.", "r²SCAN puts the filled 5f levels of neptunium too high and the empty ones too low, so the real gap may be much wider than r²SCAN's.", "r²SCAN can choose the wrong magnetic order, or give one to a crystal that really has none."], "caution": "The crystal's structure or ground state is in some doubt; see the notes after the results.", "structure": {"cell": {"a": 6.837, "c": 19.242}, "sites": [["Li", "6c", 0, 0, 0.3384], ["Li", "18f", 0.0095, 0.3536, 0.877], ["Np", "3a", 0, 0, 0], ["S", "18f", 0.008, 0.3477, 0.748]], "relaxed_in": "r²SCAN", "starting_structure": "a guess, made by putting other elements into a known structure and scaling its cell"}, "values": {"band_gap_eV": 2.96, "gap_type": "indirect", "valence_top_at": "zone-boundary point k = (0, 0.5, 1)", "conduction_bottom_at": "zone-boundary point k = (0, 0, 1.5)", "least_direct_gap_eV": 3.03, "least_direct_gap_at": "zone-boundary point k = (0, 0.5, 1)", "band_gap_with_spin_orbit_eV": null}, "ground_state": {"method": "r²SCAN", "program": "dft", "energy_above_hull_meV_per_atom": 0, "band_gap_eV": 1.52, "band_gap_with_spin_orbit_eV": 1.45, "magnetic_order": "ferromagnetic", "kind_of_order_is_decided_in_this_method": false}, "notes_on_the_results": {"notes": ["Both edges belong to the majority spin.", "HSE06 with spin–orbit coupling isn't set up here for magnets. The change that the coupling makes in r²SCAN would leave a gap of 2.90 eV, but what it does to this partly filled shell there needn't hold in HSE06.", "The remaining notes are on the crystal's structure and ground state.", "The magnetic order is undecided, since the lowest states are too close to rank with confidence.", "The gap depends on the order: in r²SCAN and on the same k-points, another state, with opposed spins and no net moment, has a gap that is 0.10 eV wider."]}, "run_times": {"this_property": ["HSE06 single point with band energies, 2 runs (15 atoms, 3×3×3 k-mesh, bands at 3 k-points, spin-polarised): 1.9 to 2.5 min each on 16 vCPUs (Intel Xeon).", "PBEsol+U single point, 3 runs (15 atoms, 16 k-points, spin-polarised): 5 to 40 s each on 4 vCPUs (Intel Xeon), summing to 62 s.", "PBEsol+U search for the lowest filling of the orbitals (15 atoms, 16 k-points, spin-polarised, light settings): 71 s on 4 vCPUs (Intel Xeon).", "Together these used 79 vCPU-minutes."]}}